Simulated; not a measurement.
{"formula": "PuHI", "space_group": "P4/nmm", "property": "relaxed structure and formation energy", "method": {"name": "r²SCAN+rVV10", "program": "dft", "known_error": "On compounds of Pa to Cm in our tests, with or without rVV10, it missed over 50 measured formation enthalpies by 0.07 to 0.08 eV per atom and 147 volumes by 2.2% on average."}, "notes": ["A learned potential took the relaxation's first steps, and DFT finished it. No distortion of lower symmetry was looked for, except any that an order of spins or orbitals brings, so the crystal may be unstable against one.", "The values with spin–orbit coupling rest on a further run, with no atom moved and the spins started along c. All the others leave it out. With Pa to Cm we haven't tested the coupling's effect on the formation energy against measurement, and it can differ much between functionals and between programs.", "The hull is built from a list of measured and predicted phases of these elements, in the same method. Most of those were relaxed by a learned potential and then loosely by DFT, which in a few left the potential's cell as it was.", "In our tests the cohesive energies of Th to Cm missed by up to 1 eV per atom.", "The density takes Pu's mass number as 244.", "The formation energy leaves out zero-point energy, which matters with so much hydrogen.", "Our list of phases has no other structure of this formula, so none was compared.", "A partly filled 5f shell has several states in r²SCAN, and a calculation can end in one that is up to 0.1 eV per atom above the lowest, with another gap and another ranking of the magnetic orders. In our tests, r²SCAN's volumes for metals with moments on plutonium ran from 6% too small to 10% too large.", "The moments on plutonium are the spins alone, without the orbital moment, which opposes the spin and is usually as large or larger. The real moments on plutonium, and their order, may be quite different, and in many such metals they vanish. With five 5f electrons plutonium's real moment is about 1 μB at most, and with six it is zero, so a larger spin here doesn't mean a larger real moment.", "Plutonium has no stable isotope, so this crystal is radioactive.", "Without a U, r²SCAN+rVV10 can turn an insulating oxide or halide with moments into a metal.", "r²SCAN+rVV10 can give a metal moments that are too large, or that the real one lacks, and can choose the wrong order."], "caution": "Some of these results are doubtful; see the notes after them.", "structure": {"origin_choice": 2, "cell": {"a": 4.227, "c": 7.5}, "sites": [["Pu", "2c", 0.25, 0.25, 0.1398], ["H", "2a", 0.75, 0.25, 0], ["I", "2c", 0.25, 0.25, 0.6702]], "relaxed_in": "r²SCAN+rVV10", "before_relaxation": {"source": "a calculated one from the Alexandria database", "space_group": "P4/nmm", "origin_choice": 2, "cell": {"a": 4.075, "c": 8.489}, "sites": [["Pu", "2c", 0.25, 0.25, 0.1279], ["H", "2a", 0.75, 0.25, 0], ["I", "2c", 0.25, 0.25, 0.685]]}}, "values": {"formation_energy_eV_per_atom": -1.01, "energy_above_hull_meV_per_atom": 3, "cohesive_energy_eV_per_atom": 3.51, "band_gap_eV": 0.0, "states_at_fermi_level_per_eV_per_atom": 0.2, "unenhanced_sommerfeld_coefficient_mJ_per_K2_per_mol_of_atoms": 0.48, "density_g_per_cm3": 9.22, "volume_Å3_per_atom": 22.34, "magnetic_order": "ferromagnetic", "kind_of_order_is_decided_in_this_method": true, "net_moment_μB_per_formula_unit": 6.0, "formation_energy_with_spin_orbit_eV_per_atom": -0.913, "band_gap_with_spin_orbit_eV": 0.0, "states_at_fermi_level_with_spin_orbit_per_eV_per_atom": 0.88, "dimensions_of_bonding": 2, "is_polar": false, "nearest_neighbours_Å": {"Pu–H": 2.36, "H–I": 3.25}, "neighbours": {"Pu": "4 H at 2.36 Å, 6 I (4 at 3.31, 1 at 3.52 and 1 at 3.98 Å) and 4 Pu at 3.65 Å", "H": "4 Pu at 2.36 Å", "I": "4 H at 3.25 Å and 6 Pu (4 at 3.31, 1 at 3.52 and 1 at 3.98 Å)"}, "lowest_mixture_of_other_formulas": [{"formula": "PuH2", "space_group": "Fm-3m", "share_of_atoms": 0.5, "formation_energy_eV_per_atom": -0.624, "structure_is_from": "the Materials Project"}, {"formula": "PuI2", "space_group": "I4/mmm", "share_of_atoms": 0.5, "formation_energy_eV_per_atom": -1.401, "structure_is_by_analogy": true}], "energy_above_that_mixture_meV_per_atom": 3}, "notes_on_the_results": {"notes": ["The states at the Fermi level are averaged over about 0.1 eV. Its bands overlap so little that this average may be what gives it most of them, so they and the Sommerfeld coefficient are only rough.", "Through its 4 H and 6 I, Pu shares faces with 8 Pu, edges with 4 Pu, and corners with 6 Pu.", "The strongest bonds, judged by their lengths, form layers, and the shortest contact between those is I–I at 3.93 Å.", "The formation energy is relative to distorted δ-Pu (not its usual form, antiferromagnetic in r²SCAN+rVV10, unlike the real metal), H₂ molecules and solid I₂.", "It has no gap, as the valence and conduction bands overlap, by at least 0.20 eV. DFT can miss strong correlation in the 5f bands of plutonium, so the real states at the Fermi level may be quite different.", "With spin–orbit coupling it has no gap, as the valence and conduction bands, of both spins together, overlap by at least 0.05 eV. Without it there is none, as they overlap by at least 0.20 eV. The two overlaps come from different k-points, so a change in them needn't all be the coupling's. Spin–orbit coupling's change in the states at the Fermi level is so large that it may come from a sharp peak in the density of states, and is then unreliable."]}, "run_times": {"relaxation_and_ground_state": ["The learned potential PET-OMat, first guess at the structure, which DFT may not use (6 atoms): 11 s on 4 vCPUs (AMD EPYC).", "r²SCAN+rVV10 single point, 12 runs (spin-polarised): from 58 s (6 atoms, 64 k-points) to 1.8 min (12 atoms, 144 k-points, light settings) on 4 vCPUs (Intel Xeon), summing to 16 min.", "r²SCAN+rVV10 single point, 6 runs (spin-polarised, light settings): from 19 s (12 atoms, 144 k-points) to 65 s (24 atoms, 90 k-points) on 16 vCPUs (Intel Xeon), summing to 3.5 min.", "r²SCAN+rVV10 relaxation, 4 runs (spin-polarised): from 26 s (6 atoms, 294 k-points, 2 steps) to 3.5 min (12 atoms, 324 k-points, 7 steps) on 16 vCPUs (Intel Xeon), summing to 7.6 min.", "r²SCAN+rVV10 single point with band energies, 2 runs (6 atoms, 648 k-points, spin-polarised): 40 s (bands at 165 k-points) and 55 s (bands at 515 k-points) on 16 vCPUs (Intel Xeon).", "r²SCAN+rVV10 single point with band energies, 2 runs (6 atoms, 648 k-points, bands at 13 k-points, spin-polarised): 1.8 to 1.9 min each on 4 vCPUs (Intel Xeon).", "r²SCAN+rVV10 single point with density of states (6 atoms, 128 k-points, 1,024-point k-mesh for the density of states, spin-polarised): 17 s on 16 vCPUs (Intel Xeon).", "r²SCAN+rVV10+SOC single point with density of states (6 atoms, 128 k-points, 1,024-point k-mesh for the density of states): 74 s on 16 vCPUs (Intel Xeon).", "r²SCAN+rVV10+SOC single point with band energies (6 atoms, 128 k-points, bands at 18 k-points): 65 s on 16 vCPUs (Intel Xeon).", "Together these used 5.4 vCPU-hours."]}}